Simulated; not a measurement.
{"formula": "CsCuSeBr6", "space_group": "C2", "property": "relaxed structure and formation energy", "method": {"name": "r²SCAN+rVV10", "program": "dft"}, "notes": ["The hull is built from a list of measured and predicted phases of these elements, in the same method. Most of those were relaxed by a learned potential and then loosely by DFT, which in a few left the potential's cell as it was.", "In our tests the cohesive energies of 22 transition metals missed by 0.4 eV per atom on average, and a compound carries its elements' errors in proportion.", "A label such as Br1 counts that element's sites, in the structure's order.", "The formation energy is relative to bcc Cs, fcc Cu, trigonal Se and solid Br₂.", "Our list of phases has no other structure of this formula, so none was compared.", "r²SCAN binds monovalent Cu in halides too weakly against divalent Cu and the metal, by 0.3 to 0.5 eV for each Cu atom in our tests against measurement. So it makes the real CuCl, CuBr and CuI unstable, and halides with less Cu too stable.", "r²SCAN+rVV10 puts Cu's and Ag's filled d levels too high, so such a compound's gap is typically 1 to 2 eV too narrow, and can close."], "values": {"formation_energy_eV_per_atom": -0.583, "energy_above_hull_meV_per_atom": 135, "cohesive_energy_eV_per_atom": 2.42, "band_gap_eV": 0.95, "gap_is_direct": false, "least_direct_gap_eV": 0.99, "density_g_per_cm3": 4.05, "volume_Å3_per_atom": 34.4, "magnetic_order": "none", "dimensions_of_bonding": 3, "is_polar": true, "nearest_neighbours_Å": {"Cu–Br": 2.38, "Se–Br": 2.56, "Cs–Br": 3.51}, "neighbours": {"Cs": "8 Br (6 at 3.51 to 3.58 and 2 at 4.30 Å) [2 more Br at 4.81 Å]", "Cu": "4 Br (2 at 2.38 and 2 at 2.42 Å) [CuBr₄ tetrahedron, angles 93 to 117°]", "Se": "6 Br (2 at 2.56, 2 at 2.61 and 2 at 2.72 Å) [SeBr₆ octahedron, angles 81 to 110°]", "Br1": "1 Cu at 2.42 Å, 1 Se at 2.72 Å (Cu–Br–Se 93°) and 1 Cs at 3.54 Å", "Br2": "1 Cu at 2.38 Å, 1 Se at 2.61 Å (Cu–Br–Se 119°) and 1 Cs at 3.51 Å", "Br3": "1 Se at 2.56 Å and 2 Cs at 3.58 and 4.30 Å"}, "lowest_mixture_of_other_formulas": [{"formula": "Cs2SeBr6", "space_group": "Fm-3m", "share_of_atoms": 0.5, "formation_energy_eV_per_atom": -1.111, "structure_is_by_analogy": true}, {"formula": "CuBr2", "space_group": "C2/m", "share_of_atoms": 0.333, "formation_energy_eV_per_atom": -0.422, "structure_is_from": "the Materials Project"}, {"formula": "SeBr4", "space_group": "C2/c", "share_of_atoms": 0.139, "formation_energy_eV_per_atom": -0.154, "structure_is_by_analogy": true}, {"formula": "Se", "share_of_atoms": 0.028}], "energy_above_that_mixture_meV_per_atom": 135}, "structure": {"cell": {"a": 6.634, "b": 12.946, "c": 7.276, "beta": 97.71}, "sites": [["Cs", "2a", 0, 0, 0], ["Cu", "2b", 0, 0.4195, 0.5], ["Se", "2b", 0, 0.7079, 0.5], ["Br", "4c", 0.1697, 0.5477, 0.3343], ["Br", "4c", 0.2358, 0.823, 0.326], ["Br", "4c", 0.2376, 0.2273, 0.2096]], "relaxed_in": "r²SCAN+rVV10", "before_relaxation": {"source": "a calculated one from the Alexandria database", "space_group": "C2", "cell": {"a": 6.837, "b": 13.065, "c": 7.789, "beta": 95.17}, "sites": [["Cs", "2a", 0, 0, 0], ["Cu", "2b", 0, 0.4152, 0.5], ["Se", "2b", 0, 0.705, 0.5], ["Br", "4c", 0.1722, 0.5478, 0.3445], ["Br", "4c", 0.2325, 0.8287, 0.3366], ["Br", "4c", 0.2497, 0.2196, 0.2335]]}}, "notes_on_the_results": {"notes": ["DFT reaches this structure both by itself and after a learned potential has taken the relaxation's first steps. No distortion of lower symmetry was looked for, except any that an order of spins or orbitals brings, so the crystal may be unstable against one.", "Through its 4 Br, Cu shares an edge with 1 Se, and corners with 2 Se. Through its 6 Br, Se shares an edge with 1 Cu, and corners with 2 Cu. That count leaves out Cs.", "No moments survive from a start with parallel spins.", "The band gap is indirect, from the zone-boundary point k = (0, 1, 0) to a point near k = (0.27, 0, 0.12). The least direct gap lies at a point near k = (0.24, 1, 0.24). Here k is in the reciprocal axes of the conventional cell."], "on_the_method": {"known_error": "On compounds with a large volume per atom in our tests, it missed measured formation enthalpies by 0.06 eV per atom and volumes by 1.7% on average. Its competing phases and elements may have used any of our builds. Put on one zero, their energies agreed within 0.13 meV per atom in nine of ten, but about one magnetic run in fifty ended in another state."}}, "run_times": {"relaxation_and_ground_state": ["The learned potential PET-MAD, first guess at the structure, which DFT may not use (9 atoms): 9 s on 4 vCPUs (Intel Xeon).", "r²SCAN+rVV10 single point, 3 runs (9 atoms): from 32 s (120 k-points) to 37 s (36 k-points, spin-polarised) on 4 vCPUs (Intel Xeon), summing to 1.7 min.", "r²SCAN+rVV10 single point, 2 runs (9 atoms, 192 k-points): 17 to 18 s each on 16 vCPUs (Intel Xeon).", "r²SCAN+rVV10 relaxation, 5 runs (9 atoms): from 11 s (60 k-points, 2 steps) to 29 s (36 k-points, 9 steps) on 16 vCPUs (Intel Xeon), summing to 95 s.", "r²SCAN+rVV10 single point with band energies, 2 runs (9 atoms, 80 k-points): 9 s (bands at 35 k-points) and 16 s (bands at 129 k-points) on 16 vCPUs (Intel Xeon).", "r²SCAN+rVV10 single point with band energies (9 atoms, 80 k-points, bands at 15 k-points): 30 s on 4 vCPUs (Intel Xeon).", "Together these used 51 vCPU-minutes."]}}